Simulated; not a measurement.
{"formula": "Pb(OH)I", "space_group": "Pnma", "property": "refractive index and optical absorption", "method": {"name": "r²SCAN with spin–orbit coupling, by independent particles, with the shift that would give HSE06's gap without the coupling, and without excitons, local fields or phonons", "program": "dft", "known_error": "In our tests it missed 15 measured gaps of compounds of Tl, Pb or Bi by 0.4 eV on average, mostly too low, and eight refractive indices were 4% too high."}, "notes": ["Each transition is smeared by 0.1 eV, which limits how well an onset is placed.", "In our tests on five halides of Tl or Pb, HSE06's gap with the coupling was 0.4 to 1.0 eV narrower than the measured one.", "The remaining notes are on the crystal's structure and ground state.", "The gap in r²SCAN is typically 20 to 30% too narrow, by our tests.", "With spin–orbit coupling a gap in r²SCAN is usually too narrow, so it needn't be nearer the real one than the gap without."], "structure": {"cell": {"a": 7.915, "b": 4.233, "c": 10.557}, "sites": [["Pb", "4c", 0.1803, 0.25, 0.0794], ["O", "4c", 0.3858, 0.25, 0.4656], ["H", "4c", 0.3146, 0.25, 0.3911], ["I", "4c", 0.4483, 0.25, 0.8189]], "relaxed_in": "r²SCAN", "starting_structure": "a measured one from the Crystallography Open Database"}, "values": {"refractive_index_at_long_wavelengths": 2.37, "electronic_permittivity": 5.62, "refractive_index_at_589_nm": 2.56, "refractive_index_at_589_nm_by_polarisation": {"along a": 2.48, "along b": 2.54, "along c": 2.65}, "birefringence_at_long_wavelengths": 0.125, "birefringence_at_589_nm": 0.175, "abbe_number": 8.9, "onset_of_direct_absorption_at_1_per_μm_eV": 3.21, "onset_above_band_gap_eV": 0.13, "onset_of_direct_absorption_at_10_per_μm_eV": 3.35, "direct_absorption_at_589_nm_per_μm": 0, "efficiency_of_an_ideal_solar_cell_0.5_μm_thick_by_direct_absorption_percent": 2.6}, "ground_state": {"method": "r²SCAN", "program": "dft", "energy_above_hull_meV_per_atom": 0, "magnetic_order": "none"}, "notes_on_the_results": {"notes": ["Every transition is moved up by 0.45 eV, which without the coupling would make the least direct gap 3.77 eV, as in HSE06. The coupling narrows r²SCAN's least direct gap by 0.56 eV, to 2.76 eV, which the shift makes 3.21 eV. It narrows r²SCAN's band gap by 0.61 eV, and the same change turns the 3.68 eV in HSE06 into 3.08 eV.", "The polarisations' onsets lie close together: their spread, from where one reaches 1 per μm to where all do, is 0.02 eV.", "Up to 10 eV, the mean ε₂, smoothed, has peaks of 8.5 at 4.3 eV and 5.9 at 6.5 eV.", "Sunlight (AM1.5G) offers 1.5 mA/cm² above the band gap of 3.08 eV, of which a film 500 nm thick on a mirror, with no reflection at its front, absorbs 1.0 by direct transitions. With only the radiative loss of a perfect absorber with that gap, a film's efficiency would be 2.6%.", "Without the coupling, by the same functional and shift, absorption would reach 1 per μm at 3.81 eV, which is 0.13 eV above its band gap of 3.68 eV; the spread between polarisations would be 0.14 eV; the index at 589 nm would be 2.43; the Abbe number would be 13.0; a film's efficiency would be 0.3%."]}, "run_times": {"this_property": ["r²SCAN single point, 2 runs (16 atoms): 9 s (36 k-points) and 16 s (120 k-points) on 4 vCPUs (AMD EPYC).", "HSE06 single point with band energies (16 atoms, 20 k-points, bands at 10 k-points): 25 s on 16 vCPUs (AMD EPYC).", "r²SCAN+SOC single point with band energies (16 atoms, 36 k-points, with a search for the band edges over many further k-points): 15 s on 16 vCPUs (AMD EPYC).", "r²SCAN+SOC single point with independent-particle optics (16 atoms, 72 k-points, 1,944-point k-mesh for the optics, 134 empty bands): 43 min on 32 vCPUs (AMD EPYC).", "r²SCAN single point with independent-particle optics (16 atoms, 72 k-points, 1,944-point k-mesh for the optics, 67 empty bands): 3.5 min on 16 vCPUs (AMD EPYC).", "r²SCAN single point with independent-particle optics (16 atoms, 48 k-points, 67 empty bands): 5.5 min on 4 vCPUs (AMD EPYC).", "Together these used 24 vCPU-hours."]}}